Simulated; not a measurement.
{"formula": "AcZnTaO5", "space_group": "C2/c", "property": "effective masses", "method": {"name": "r²SCAN without spin–orbit coupling or phonons, as the bare bands' conductivity masses, averaged over each edge's carriers at 300 K", "program": "The DFT code and BoltzTraP2 26.3.1", "known_error": "In our tests against HSE06 with spin–orbit coupling, r²SCAN's mean masses were 8% off for the electrons of 12 semiconductors and 13% off for the holes of nine, which were mostly too light."}, "notes": ["A carrier's mass is the harmonic mean over directions.", "The distance to the next band is the least at one k-point, among the states within 0.1 eV of the edge.", "Spin–orbit coupling on its heavy atoms can change the masses markedly.", "The remaining notes are on the crystal's structure and ground state.", "In a wide-gap oxide of Ti, V, Nb, Ta, Mo or W, the gap in r²SCAN is typically 0 to 15% below the measured edge of absorption, by our tests."], "structure": {"cell": {"a": 6.77, "b": 9.482, "c": 7.482, "beta": 110.89}, "sites": [["Zn", "4e", 0, 0.3154, 0.25], ["Ac", "4e", 0, 0.6653, 0.25], ["Ta", "4a", 0, 0, 0], ["O", "4e", 0, 0.9366, 0.25], ["O", "8f", 0.0977, 0.1954, 0.0891], ["O", "8f", 0.1977, 0.4468, 0.4272]], "relaxed_in": "r²SCAN", "starting_structure": "a calculated one from the Alexandria database"}, "values": {"electron_mass_mₑ": 1.1, "electron_masses_by_direction_mₑ": {"along c": 0.62, "normal to the bc plane": 1.4, "along b": 3.5}, "electron_density_of_states_mass_mₑ": 1.3, "effective_density_of_conduction_states_at_300_K_per_cm3": 3.6e+19, "conduction_bottom_at": "Γ", "distance_to_the_next_conduction_band_eV": 0.07, "hole_mass_mₑ": 1.1, "hole_masses_by_direction_mₑ": {"normal to the bc plane": 0.57, "along b": 1.3, "along c": 4.2}, "hole_density_of_states_mass_mₑ": 1.3, "effective_density_of_valence_states_at_300_K_per_cm3": 3.9e+19, "valence_top_at": "Γ", "distance_to_the_next_valence_band_eV": 0.12}, "ground_state": {"method": "r²SCAN", "program": "dft", "energy_above_hull_meV_per_atom": 33, "magnetic_order": "none"}, "run_times": {"this_property": ["r²SCAN single point with band energies, 5 runs (16 atoms, 45 k-points): from 11 s (bands at 72 k-points) to 37 s (bands at 320 k-points) on 16 vCPUs, summing to 2.1 min.", "r²SCAN single point with band energies (16 atoms, 45 k-points, bands at 16 k-points): 23 s on 4 vCPUs (Intel Xeon).", "BoltzTraP2, band interpolation and Boltzmann transport (16 atoms, 7 bands, 597 irreducible k-points): 27 s on 4 vCPUs (Intel Xeon).", "Together these used 37 vCPU-minutes."]}}